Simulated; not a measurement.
{"formula": "Sr3Fe3TaSi2O14", "space_group": "P321", "property": "band gap and magnetic moments under pressure", "method": {"name": "r²SCAN+U (U = 2.5 eV on Fe), from cells of slightly less and more volume with the shape and atoms relaxed, at 0 K", "program": "dft", "known_error": "In our tests of r²SCAN on nine mostly stiff crystals without moments, the gap's dE/d ln V was on average 1.0 eV from the measured one and its dE/dP 7 meV per GPa, though a soft crystal's error per GPa can be many times that, and those tests say nothing of a magnet's slopes."}, "notes": ["The slopes leave out spin–orbit coupling, which can change them.", "The remaining notes are on the crystal's structure and ground state.", "In our tests on oxides, the gap in r²SCAN with a U missed measured ones by 0.5 eV on average, and was about as often too wide as too narrow.", "r²SCAN+U can choose the wrong magnetic order, or give one to a crystal that really has none."], "caution": "Some of these results are doubtful; see the notes after them.", "values": {"gap_slope_with_pressure_meV_per_GPa": -8.0, "gap_slope_with_log_volume_eV": 0.77, "least_direct_gap_slope_with_log_volume_eV": 0.44, "log_moment_slope_with_log_volume": 0.08, "hydrostatic_bulk_modulus_GPa": 97.3}, "structure": {"cell": {"a": 8.33, "c": 5.141}, "sites": [["Sr", "3e", 0.43, 0, 0], ["Fe", "3f", 0.751, 0, 0.5], ["Ta", "1a", 0, 0, 0], ["Si", "2d", "1/3", "2/3", 0.4606], ["O", "2d", "1/3", "2/3", 0.7719], ["O", "6g", 0.0858, 0.219, 0.7699], ["O", "6g", 0.1671, 0.6921, 0.3288]], "relaxed_in": "r²SCAN+U (U = 2.5 eV on Fe)", "starting_structure": "a calculated one from the Materials Cloud three-dimensional crystals database, as copied in the data set Massive Atomic Diversity"}, "ground_state": {"method": "r²SCAN+U", "program": "dft", "energy_above_hull_meV_per_atom": 10, "band_gap_eV": 3.02, "band_gap_with_spin_orbit_eV": 3.01, "magnetic_order": "ferrimagnetic", "kind_of_order_is_decided_in_this_method": false}, "notes_on_the_results": {"notes": ["With 2% less and more volume (steps of 0.02 in ln V), and the shape and atoms relaxed, in the same magnetic order, the pressure changes by +2.03 and −1.86 GPa, which is a bulk modulus of 97.3 GPa. Each 1% of volume changes a by 0.40% and c by 0.20%.", "The r²SCAN+U gap changes by −17 meV when squeezed and by +14 meV when stretched, so dE/d ln V is 0.77 eV and dE/dP is −8.0 meV per GPa.", "The least direct gap changes by −9 meV when squeezed and by +8 meV when stretched, so its dE/d ln V is 0.44 eV and its dE/dP is −4.5 meV per GPa.", "The integral of the spin density's size, which is 0.64 μB per atom, changes by −0.15% when squeezed and by +0.15% when stretched, so d ln m/d ln V is 0.08. The net moment doesn't change.", "A slope of under 1 eV in the volume is within the method's error, so even its sign is unsure.", "The remaining notes are on the crystal's structure and ground state.", "The magnetic order is undecided, since most of the net moment is that of Fe spins, alone or in chains or layers, on which the other spins' couplings largely cancel, and no order was obtained that differs only in that these alternate.", "A non-collinear magnetic order, of which none was calculated, is likely to be lower."]}, "run_times": {"this_property": ["r²SCAN+U relaxation in a fixed cell, 7 runs (23 atoms, 120 k-points, spin-polarised): from 2.0 min (3 steps) to 4.5 min (9 steps) on 16 vCPUs (AMD EPYC), summing to 24 min.", "r²SCAN+U single point with band energies, 3 runs (23 atoms, 120 k-points, spin-polarised): from 66 s to 68 s (both of those: bands at 41 k-points) on 16 vCPUs (AMD EPYC), summing to 3.4 min.", "Together these used 7.4 vCPU-hours."]}}